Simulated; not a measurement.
{"formula": "Tl5AuCl4", "space_group": "I4/m", "property": "refractive index and optical absorption", "method": {"name": "r²SCAN+rVV10 by independent particles, moved to HSE06's gap, without excitons, local fields, phonons or spin–orbit coupling", "program": "dft", "known_error": "In our tests on 54 crystals with direct gaps over 1.2 eV, it missed the refractive index measured below the gap by 3% on average, while Abbe numbers were about a quarter too high, and absorption near the edge was often only half the measured."}, "notes": ["If p, d or f levels of Tl and Au form a band edge, spin–orbit coupling mixes them, which can shrink the spread between polarisations.", "The onsets share the error of HSE06's gap. In our tests on ten halides of Tl or Pb, HSE06 without spin–orbit coupling missed the measured gap by 0.3 eV on average, either way.", "In our tests on five halides of Tl or Pb, HSE06's gap with the coupling was 0.4 to 1.0 eV narrower than the measured one.", "Coordinates of k are in the reciprocal axes of the conventional cell.", "The remaining notes are on the crystal's structure and ground state.", "With spin–orbit coupling a gap in r²SCAN+rVV10 is usually too narrow, so it needn't be nearer the real one than the gap without."], "caution": "Some of these results are doubtful; see the notes after them.", "values": {"refractive_index_at_long_wavelengths": 3.05, "electronic_permittivity": 9.58, "refractive_index_at_589_nm": 2.49, "refractive_index_at_589_nm_by_polarisation": {"across c": 3.28, "along c": 0.91}, "birefringence_at_long_wavelengths": 1.165, "birefringence_at_589_nm": 2.373, "abbe_number": null, "onset_of_direct_absorption_at_1_per_μm_eV": 0.97, "onset_above_band_gap_eV": 0.08, "onset_of_direct_absorption_at_10_per_μm_eV": 1.08, "direct_absorption_at_589_nm_per_μm": 8.3, "efficiency_of_an_ideal_solar_cell_0.5_μm_thick_by_direct_absorption_percent": 27.7}, "structure": {"cell": {"a": 9.896, "c": 6.191}, "sites": [["Tl", "2a", 0, 0, 0], ["Tl", "8h", 0.2141, 0.4045, 0], ["Au", "2b", 0, 0, 0.5], ["Cl", "8h", 0.0957, 0.6977, 0]], "relaxed_in": "r²SCAN+rVV10", "starting_structure": "a calculated one from the Alexandria database"}, "ground_state": {"method": "r²SCAN+rVV10", "program": "dft", "energy_above_hull_meV_per_atom": 76, "magnetic_order": "none"}, "notes_on_the_results": {"notes": ["Every transition is moved up by 0.06 eV, which makes the least direct gap 0.97 eV, as in HSE06. The band gap in HSE06 is 0.89 eV, and without phonons nothing is absorbed between the two.", "The transition across r²SCAN+rVV10's least direct gap, at the zone-boundary point k = (0.5, 0.5, 0), is allowed: its Kane energy 2|p|²/m is 5.07 eV, as a mean over polarisations (0.00 across c and 15 along c).", "Some polarisation reaches 1 per μm at 0.97 eV, and at 1.92 eV all of them do, a spread of 0.95 eV. By axis, it is first reached at 1.92 eV across c and 0.97 eV along c.", "Up to 8 eV, the mean ε₂, smoothed by 0.1 eV, has 5 peaks, of which the lowest in energy and the most prominent are 12 at 1.2 eV, 7.1 at 2.8 eV, 7.0 at 3.6 eV and 7.4 at 5.1 eV.", "Light of 589 nm lies above the direct gap, so the index there is the real part of a complex one, which we haven't tested and which can change fast with the wavelength. The mean index rises by 0.6681 from 656 to 486 nm, for an Abbe number of 2.2, which doesn't count, since the crystal absorbs at or near those wavelengths.", "The mean indices, the absorption, its onsets and the efficiency are from n and k averaged over the three principal polarisations, whose permittivities are the eigenvalues of the complex tensor. The electronic permittivity is the mean of those eigenvalues in the static limit, and so needn't be the mean index squared. At 589 nm the three polarisations have indices of 0.91, 3.28 and 3.28, and coefficients 4πk/λ of 19, 2.9 and 2.9 per μm. Where the polarisations differ much, a real film or powder can be far from their mean, depending on its grains' size and orientation. Strong transitions at lower photon energies push at least one polarisation's ε₁ near or below zero there. Local fields and those transitions' lifetimes would move and weaken that resonance, so the values at this wavelength are only rough.", "Sunlight (AM1.5G) offers 52.1 mA/cm² above the band gap of 0.89 eV, of which a film 500 nm thick on a mirror, with no reflection at its front, absorbs 49.9 by direct transitions. With only the radiative loss of a perfect absorber with that gap, a film's efficiency would be 27.7%.", "Spin–orbit coupling, which is left out, narrows the least direct gap by 0.15 eV, and may move the onsets by as much. The absorption at 589 nm could then be much stronger.", "The remaining notes are on the crystal's structure and ground state.", "In our tests on compounds of Rh, Ir, Pd, Pt or Au with oxygen or a halogen, so narrow a gap in r²SCAN+rVV10 was typically 45 to 65% narrower than HSE06's, which may itself be too wide."]}, "run_times": {"this_property": ["HSE06 single point with band energies (10 atoms, 45 k-points, bands at 4 k-points): 28 s on 16 vCPUs (Intel Xeon).", "r²SCAN+rVV10 single point with independent-particle optics (10 atoms, 108 k-points, 54-point k-mesh for the optics, 110 bands, k·p interpolation between the k-points): 2.0 min on 4 vCPUs (Intel Xeon).", "r²SCAN+rVV10 single point with independent-particle optics (10 atoms, 108 k-points, 1 k-point for the optics, 17 empty bands): 54 s on 4 vCPUs (Intel Xeon).", "Together these used 19 vCPU-minutes."]}}